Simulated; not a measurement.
{"step": "RhCl(PF3)2* → Rh(PF3)2* + Cl*", "covered_by": "B*, 37 in the cell, or 23.5 a nm²", "face": "Rh(111)", "about": "Part of a network of reactions for the thermal atomic layer deposition of Rh on itself. The slab was cut from the crystal at rev-vdW-DF2's lattice (a = 3.811 Å), and is 6.6 Å thick, with its lowest 50% of atoms held. In rev-vdW-DF2's tests of this slab with Cl, CO and an adatom, a finer k-mesh than the energies' moved an energy of adsorption by up to 0.01 eV (0.6%), a wider cell (where the site was the same) by 0.04 eV (2.1%), and more held layers by 0.06 eV (3.0%), where the percentages are of those energies' mean size. The clean slab has no moment in rev-vdW-DF2, but r²SCAN+rVV10 has a magnetic state that is 3 meV an atom lower, which isn't used.", "method": "Plane-wave PAW DFT in our DFT code. rev-vdW-DF2 made the structures and vibrations, from starts that learned potentials proposed, and r²SCAN+rVV10, optB88-vdW and RPBE are single points on those structures. optB88-vdW is close kin to rev-vdW-DF2, so their agreement shows little. RPBE has no dispersion, so it binds large fragments too weakly, to the slab and to each other. A star marks what is adsorbed. Energies are electronic, with no zero-point energy unless they say so. PET-MAD ran with D3 dispersion. The slab is Rh100, with its lowest 50 atoms held, in a cell of 1.57 nm² by 27.5 Å, with a dipole correction. Its k-mesh is 2×2 shifted for structures and 3×3 for energies, which are extrapolated from a Gaussian smearing of 0.2 eV. Each energy had a search for lower electronic states. rev-vdW-DF2's also tested for a magnet, and the other methods have spin only where it found one. In a bond or a structure the slab's atoms are marked (s) and the layer's (l), and z is from the slab's highest atom under the layer alone. Atoms count as bonded within 1.22 times the sum of their covalent radii plus 0.1 Å, and hollows of different stacking aren't told apart. Wavenumbers are with the slab held still, so by the reduced mass the stretch of a bond to one of its atoms is too low, by up to about half where that atom is much the lighter. The layer is held still too, so the stretch of a heavy atom's bond to one of its light atoms can be several times too low. The layer serves as the surface. Its atoms stay near their places in the lowest arrangement found in which all touch the slab, and none of the slab's moves by over about 1.8 Å. Each energy is taken against that layer alone. Whatever the equation names is added to the whole layer. Whether such a layer would form, or last at a process's temperature, isn't tested here. Each reactant and product is at its lowest found, in a cell of its own with the whole layer.", "the_layer_alone_in_rev-vdW-DF2": {"copies_by_their_bonds": {"B to 3 Rh": 19, "B to 2 Rh": 11, "B to 1 Rh": 7}, "contacts_of_bonding_length_between_copies": {"B–B": 61}}, "search": "The learned potential PET-MAD began 18 scans and 40 guesses with the bonds half made, and refined the lowest. DFT tried 4 of its lowest paths, and a lower one may exist. Moves between sites are taken to be faster than the step.", "known_errors": ["Against 15 barriers of small molecules on Ru, Rh, Ir and NiAl, derived from measurements (three are those of functionals that match molecular beams, one of them RPBE), the mean absolute error was 0.41 eV (46% of the mean size) in rev-vdW-DF2, 0.50 (55%) in r²SCAN+rVV10, 0.35 (39%) in optB88-vdW and 0.16 (18%) in RPBE. On average rev-vdW-DF2 put the 7 from the gas 0.56 eV (77%) too low, the 5 splittings on the surface 0.29 eV (31%) too low and the 3 recombinations 0.28 eV (22%) too high. In rev-vdW-DF2, 29 differences between them of over 0.2 eV (0.87 on average) were 58% off, and 86% had the right sign. So rev-vdW-DF2 missed our pass mark (0.2 eV and 25%, with differences under 50% off and 85% right in sign). RPBE met it. Trends between faces are barely tested. No measured case had a halogen, a precursor or a large ligand, or was on Mo or a silicide.", "In all 26 whole reactions that were checked against tabulated enthalpies (of metal halides, carbonyls and RuO₄), all four methods put the way from the gaseous precursor to the film too far uphill, by a mean 1.6 to 1.9 eV a molecule (47% to 57% of the mean size). Their spread doesn't show this error, and how it's shared among the steps is unknown.", "That check is of clean faces. Among spectators only two values were checked, water's binding among O on Ru and CO's barrier to burning among O on Rh (with 0.44 of a layer, against the measured 0.5), and the mean absolute error was 0.18 eV (20% of the mean size) in rev-vdW-DF2, 0.33 (37%) in r²SCAN+rVV10, 0.18 (21%) in optB88-vdW and 0.27 (30%) in RPBE. These are too few for a pass.", "A lower arrangement may exist. A fragment that is no step's reactant has seldom had such a start.", "Of 161 random states and tops on covered faces, a search twice as long from another seed found one lower by over 0.1 eV for 29 (18%), by 1.12 eV at most, and only a higher one for 25. It found one for 1 of the 2 that had none.", "In 14 random cases with no spin in the narrower cells, VASP's r²SCAN+rVV10 gave the saddles' heights over their two ends within 0.008 eV of this program's on average (1.0% of their mean size), and 0.04 eV at worst."], "outcome": "On the lowest proposed path DFT found no saddle, and its products relaxed straight back to the reactants. The path may rise further, so the barrier is a lower bound for it. The top is no stationary point: DFT relaxed it with its reacting coordinates held where PET-MAD's path was highest, and with springs on any other bond within the adsorbate that was about to part.", "top_above_the_reactants_eV": {"covered": {"rev-vdW-DF2": 0.15, "r²SCAN+rVV10": 0.19, "optB88-vdW": 0.16, "RPBE": 0.21, "range": "0.06 eV, 34% of their mean size (0.04 eV without RPBE)"}}, "top_above_the_free_molecule_eV": {"covered": {"rev-vdW-DF2": -4.0, "r²SCAN+rVV10": -4.12, "optB88-vdW": -4.0, "RPBE": -2.37, "range": "1.75 eV, 48% of their mean size (0.12 eV without RPBE)", "signs": "agree"}, "clean": {"rev-vdW-DF2": -3.25, "r²SCAN+rVV10": -3.66, "optB88-vdW": -3.34, "RPBE": -1.61}}, "rates": {"about": "By transition-state theory, at kT/h over the highest in free energy of the top and the two sides, with no tunnelling, diffusion or count of equivalent paths. Where two fragments meet, a constant is per site, and is to be multiplied by both coverages. The adsorbate's atoms vibrate harmonically on a rigid slab, with imaginary modes and those under 50 cm⁻¹ raised to that, which understates the entropy of what is loosely bound. They leave out the layer's own vibrations and the entropy of its arrangements. The products apart have no energy here, so no rise to them is counted.", "°C": [200, 300, 400], "forward": {"rev-vdW-DF2_zero_point_change_to_the_top_eV": 0.0, "rev-vdW-DF2_prefactor_over_the_top_at_300_°C_per_s": "1.0e+12", "log10_rate_constant_per_s": {"rev-vdW-DF2": [10.4, 10.7, 10.9], "r²SCAN+rVV10": [10.0, 10.4, 10.6], "optB88-vdW": [10.3, 10.6, 10.8], "RPBE": [9.8, 10.2, 10.4], "range": [0.6, 0.5, 0.5], "range_without_RPBE": [0.4, 0.3, 0.3]}}, "from_the_gas": {"about": "Of an ideal gas that is trapped at every collision, and then either leaves or takes this step, on 15 sites a nm².", "collisions_per_site_and_s_at_10_Pa": [4600.0, 4100.0, 3800.0], "log10_chance_per_collision": {"rev-vdW-DF2": [0.0, 0.0, 0.0], "r²SCAN+rVV10": [0.0, 0.0, 0.0], "optB88-vdW": [0.0, 0.0, 0.0], "RPBE": [0.0, 0.0, 0.0], "range": [0.0, 0.0, 0.0], "range_without_RPBE": [0.0, 0.0, 0.0]}}}, "in_rev-vdW-DF2": {"apart": {"RhCl(PF3)2*": "Rh to 4 B and 1 Rh; Cl to 1 B"}, "along_the_path": {"before": {"eV_against_the_top_on_the_structures_mesh": -0.15, "parting_Rh1–Cl2_Å": 2.97, "bonded": "Rh to 4 B and 1 Rh; Cl to 1 B"}, "top": {"eV_against_the_top_on_the_structures_mesh": 0.0, "parting_Rh1–Cl2_Å": 2.57, "bonded": "Rh to 4 B and 1 Rh; Cl to 1 B"}}, "at_the_top": {"bonds_to_the_slab_Å": {"Rh1–B(l)": [2.16, 2.22, 2.3, 2.41], "Rh1–Rh(s)": [2.98], "Cl2–B(l)": [1.86]}, "own_bonds_Å": {"Rh1–Cl2": 2.57, "Rh1–P4": 2.29, "F3–P4": 1.57, "P4–F5": 1.58, "P4–F6": 1.57, "Rh1–P8": 2.28, "F7–P8": 1.57, "P8–F9": 1.57, "P8–F10": 1.57}, "bader_charge_e": -0.37, "bader_charges_e": {"Rh1": 0.04, "Cl2": -0.58, "F3": -0.79, "P4": 2.44, "F5": -0.79, "F6": -0.8, "F7": -0.8, "P8": 2.46, "F9": -0.78, "F10": -0.79}, "work_function_eV": {"the_layer_alone": 5.3, "with_it": 5.13}, "wavenumbers_cm-1": "32 41 47 51 59 87 103 112 118 134 168 172 184 197 211 222 237 314 339 347 352 354 468 480 797 827 834 841 851 855", "structure_Å": "Rh1 0.00 0.00 2.80; Cl2 -1.54 -1.98 3.32; F3 1.86 -2.16 4.59; P4 1.60 -0.63 4.31; F5 1.34 -0.18 5.80; F6 3.08 -0.14 4.20; F7 -2.21 2.31 3.97; P8 -1.07 1.30 4.33; F9 -1.78 0.56 5.53; F10 -0.16 2.28 5.15; Rh(s) -0.08 -0.47 -0.14; B(l) -1.52 0.34 1.21; B(l) 1.16 -1.33 1.33; B(l) -0.13 1.49 1.23; B(l) 1.34 1.84 2.01; B(l) -1.65 -3.20 1.92"}}, "doubts": ["Some of these results are doubtful; see the notes after them."], "notes_on_the_results": {"doubts": ["RhCl(PF3)2* moves distant atoms of the slab or the layer by up to 0.97 Å, so its energy may include a change of the face itself.", "On PET-MAD 19 of 112 starts of RhCl(PF3)2* broke up, so it may split as it lands. Its state is only the lowest that stayed whole.", "The top moves distant atoms of the slab or the layer by up to 0.99 Å, so its energy may include a change of the face itself."]}, "run_times": ["a search for a fragment's layers with the learned potential PET-MAD (137 atoms): 9,647 s on 16 vCPUs (Intel Xeon).", "anneals by molecular dynamics, and relaxations with a learned potential, and not DFT (137 atoms): 132 s on one shared H100.", "relaxations with a learned potential, and not DFT (137 atoms): 2 s on one shared H100.", "rev-vdW-DF2 relaxation of a slab in our DFT code, 5 runs (137 atoms): 223 to 568 s each on 16 vCPUs (AMD EPYC, Intel Xeon).", "rev-vdW-DF2 single point on a slab in our DFT code, with a search for lower electronic states, 2 runs (137 atoms): 65 to 3,332 s each on 16 vCPUs (AMD EPYC, Intel Xeon).", "a search for a fragment's poses with the learned potential PET-MAD (147 atoms): 2,231 s on 16 vCPUs (AMD EPYC).", "a search for a step's saddles with the learned potential PET-MAD (147 atoms): 2,787 s on 16 vCPUs (AMD EPYC).", "rev-vdW-DF2 search for a saddle and its ends in our DFT code, with the learned potential PET-MAD choosing the steps (147 atoms): 5,797 s on 16 vCPUs (Intel Xeon).", "a run of our DFT code that needed more memory, 2 runs (137 to 147 atoms): 346 to 1,018 s each on 16 vCPUs (AMD EPYC).", "rev-vdW-DF2 single point on a slab in our DFT code, with a search for lower electronic states, 2 runs (137 to 147 atoms): 461 to 627 s each on 32 vCPUs (AMD EPYC, Intel Xeon).", "r²SCAN+rVV10 single point on a slab in our DFT code, with a search for lower electronic states, 2 runs (137 to 147 atoms): 564 to 743 s each on 16 vCPUs (Intel Xeon).", "optB88-vdW single point on a slab in our DFT code, with a search for lower electronic states, 2 runs (137 to 147 atoms): 171 to 504 s each on 16 vCPUs (AMD EPYC, Intel Xeon).", "RPBE single point on a slab in our DFT code, with a search for lower electronic states, 2 runs (137 to 147 atoms): 116 to 145 s each on 16 vCPUs (AMD EPYC).", "rev-vdW-DF2 force constants of an adsorbate by finite differences in our DFT code, 2 runs (147 atoms): 2,071 to 2,219 s each on 16 vCPUs (Intel Xeon)."]}